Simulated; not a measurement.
{"formula": "Cd2Sn2Sb3As", "space_group": "C2", "property": "lattice thermal conductivity", "of": {"temperature_K": 300}, "method": {"name": "the phonons' Boltzmann equation with three-phonon, four-phonon and isotope scattering but none by electrons, and wave-like tunnelling between branches, on forces from r²SCAN+rVV10", "program": "The DFT code, phono3py 4.13 and FourPhonon 1.3, with our own scripts for the force constants", "known_error": "In our test of r²SCAN near 300 K on 44 crystals that are bonded in three dimensions, it lay typically 13% above single crystals' measured values and 50% above polycrystals', and one in ten was off by a factor of 2. None of those was a metal or a magnet, or held hydrogen."}, "notes": ["Sb and As are ordered here on sites with like surroundings, over which a real sample may mix them at random. The conductivity is the ordered model's. Scattering by disorder is left out, so the disordered alloy's may be several times lower, above all where it mixes unlike masses.", "The conductivity is a mean over directions, for the perfect lattice as it is at 0 K, whether or not that survives to this temperature.", "The force constants were fitted to the forces in 178 randomly displaced supercells, without the long-range forces of Born charges, which need a gap.", "The strongest bonds set the cubic forces' share, which says little of a loosely held atom.", "The carriers' medians are weighted by the heat that each mode carries, and that of the free path needn't be the product of the other two. These medians follow whichever modes still carry the heat, so more scattering can raise them.", "Branches are counted from the lowest at each wavevector.", "The phonons' mesh has 1,430 wavevectors, and a listed mode's share of the heat is that of all its equivalent wavevectors together. The modes nearest Γ also stand for the longer waves that the mesh misses, so their shares, and those of the lowest frequencies, depend on the mesh. The four-phonon rates are sampled at random, so the lifetime and share of a mode that is scattered mostly that way can be far off.", "Tunnelling between branches is in the conductivity, and is left out of the shares of the heat and of the medians.", "The grains' walls are taken to scatter every phonon. The values by axis within one grain have the bulk crystal's tunnelling.", "An element's sites are numbered in the order in which the structure lists them.", "The heat capacity and the diffusivity too are the vibrations' alone.", "The supercells' electrons are smeared by 0.2 eV, which weakens any anomaly that comes from the Fermi surface.", "Wavevectors q are in the reciprocal axes of the conventional cell.", "The values leave out spin–orbit coupling."], "caution": "The crystal's structure or ground state is in some doubt; see the notes after the results.", "values": {"conductivity_W_per_m_K": 4.4, "conductivity_by_axis_W_per_m_K": {"a": 4.4, "b": 4.5, "c": 4.3}, "isotopically_pure_conductivity_W_per_m_K": 4.4, "conductivity_in_100_nm_grains_W_per_m_K": 2.1, "conductivity_by_axis_within_one_100_nm_grain_W_per_m_K": {"a": 1.9, "b": 2.2, "c": 2.1}, "frequency_below_which_heat_is_carried_in_100_nm_grains_cm-1": {"50%": 39, "90%": 94}, "percent_of_heat_by_the_lowest_three_branches_in_100_nm_grains": 48, "lattice_thermal_diffusivity_mm2_per_s": 3.6, "isochoric_heat_capacity_MJ_per_m3_K": 1.22, "heat_carriers": {"median_free_path_nm": 160, "median_speed_km_per_s": 1.9, "median_lifetime_ps": 79, "percent_of_heat_capacity_that_carries_half_the_heat": 0.52}, "frequency_below_which_heat_is_carried_cm-1": {"50%": 24, "90%": 69}, "percent_of_heat_by_frequency_cm-1": {"0 to 20": 43, "20 to 30": 22, "30 to 40": 9, "40 to 50": 6, "50 to 60": 6, "60 to 70": 2, "70 to 80": 2, "80 to 90": 2, "90 to 100": 2, "over 100": 4}, "percent_of_heat_by_branch": {"1": 28, "2": 27, "3": 18, "4": 2, "5": 4, "6": 4, "7 to 24": 17}, "modes_that_carry_the_most_heat": [{"branch": 3, "at": "q = (0, 0, 1/13)", "equivalent_wavevectors": 2, "frequency_cm-1": 16, "speed_km_per_s": 3.6, "lifetime_ps": 260, "percent_of_heat": 2.8}, {"branch": 3, "at": "q = (1/5, 0, 0)", "equivalent_wavevectors": 2, "frequency_cm-1": 18, "speed_km_per_s": 3.3, "lifetime_ps": 230, "percent_of_heat": 2.5}, {"branch": 3, "at": "q = (0, 1/11, 0)", "equivalent_wavevectors": 2, "frequency_cm-1": 16, "speed_km_per_s": 3.4, "lifetime_ps": 220, "percent_of_heat": 2.4}, {"branch": 3, "at": "q = (1/5, 0, −1/13)", "equivalent_wavevectors": 2, "frequency_cm-1": 19, "speed_km_per_s": 3.5, "lifetime_ps": 190, "percent_of_heat": 2.3}, {"branch": 2, "at": "q = (0, 1/11, 0)", "equivalent_wavevectors": 2, "frequency_cm-1": 10, "speed_km_per_s": 2.1, "lifetime_ps": 440, "percent_of_heat": 1.9}, {"branch": 2, "at": "q = (0, 1/11, 1/13)", "equivalent_wavevectors": 4, "frequency_cm-1": 13, "speed_km_per_s": 2.1, "lifetime_ps": 260, "percent_of_heat": 1.8}, {"branch": 1, "at": "q = (1/5, 0, 0)", "equivalent_wavevectors": 2, "frequency_cm-1": 11, "speed_km_per_s": 2.0, "lifetime_ps": 420, "percent_of_heat": 1.7}, {"branch": 3, "at": "q = (0, 1/11, 1/13)", "equivalent_wavevectors": 4, "frequency_cm-1": 24, "speed_km_per_s": 3.6, "lifetime_ps": 76, "percent_of_heat": 1.6}], "heat_capacity_weighted_anharmonic_linewidth_percent_of_frequency": 2.0, "cubic_forces_at_classical_thermal_displacements_percent_of_harmonic": 20, "four_phonon_percent_of_heat_carrying_phonons_scattering": 19, "tunnelling_percent_of_conductivity": 2}, "structure": {"cell": {"a": 14.137, "b": 6.447, "c": 6.411, "beta": 116.45}, "sites": [["Cd", "4c", 0.1186, 0, 0.8557], ["Sn", "4c", 0.1219, 0.5242, 0.3823], ["Sb", "2a", 0, 0.2658, 0], ["Sb", "4c", 0.2497, 0.2648, 0.7544], ["As", "2b", 0, 0.7587, 0.5]], "relaxed_in": "r²SCAN+rVV10", "starting_structure": "a calculated one from the Open Quantum Materials Database"}, "ground_state": {"method": "r²SCAN+rVV10", "program": "dft", "energy_above_hull_meV_per_atom": 9, "magnetic_order": "none"}, "notes_on_the_results": {"notes": ["In r²SCAN+rVV10 the crystal has no gap, or one of under 0.1 eV. Heat that electrons carry, which is most of a good metal's, is left out, and so is their scattering of phonons. In our test, InAs, InSb and black phosphorus, whose calculated gaps are under 0.1 eV, came within 13% of their measured conductivities. Cu, TiC and θ-TaN came within 15% of the lattice's part in published calculations that have that scattering, but W was 4 times as high. Al was about 2 to 3.5 times as high as published even without it. TiN, HfN, TaC and NbC, which were checked for their high values, were 4 to 9 times as high as published lattice parts.", "The conductivity would be 26% higher without four-phonon scattering, and 1% lower in the relaxation-time approximation.", "Our own correction for the longest sound waves, which phono3py's mesh samples poorly, gives 14% of the conductivity.", "Tunnelling isn't calculated again for the mean values without four-phonon scattering, with one isotope of each element and in grains, but is held at 0.08 W/(m K).", "By the fitted force constants, the lowest optical mode at Γ is 33 cm⁻¹, with 48% of its kinetic energy on Cd, 34% on Sb (19% on Sb2 and 15% on Sb1) and 12% on Sn; and the lowest mode of the waves that double the cell, at q = (1/2, 1/2, 1/2), is 29 cm⁻¹, with 42% of its kinetic energy on Sb (27% on Sb2 and 15% on Sb1), 41% on Cd and 14% on Sn. Under 40 cm⁻¹ the fit can be off by tens of cm⁻¹, and can hide a weak instability.", "A separate calculation of its harmonic spectrum, by frozen waves, found no imaginary mode at its own wavevectors.", "The remaining notes are on the crystal's structure and ground state.", "The ground state's bands, in r²SCAN+rVV10, touch or overlap only slightly, and that functional can close a real gap."]}, "run_times": {"this_property": ["Drawing of randomly displaced supercells: 1 s on 4 vCPUs (Intel Xeon).", "r²SCAN+rVV10 single point, 182 runs: from 13 s (24 atoms, 16 k-points) to 59 s (40 atoms, 3×3×3 k-mesh) on 16 vCPUs (AMD EPYC), summing to 88 min.", "phono3py and FourPhonon, phonon Boltzmann transport with three-phonon scattering and randomly sampled four-phonon processes, after a fit of force constants to given forces (8 atoms, 1,430 three-phonon q-points): 5.2 min on 16 vCPUs (AMD EPYC).", "Together these used 25 vCPU-hours."]}}